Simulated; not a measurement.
{"formula": "Y12Ni6Zn", "space_group": "Im-3", "property": "orbital make-up of the electronic states", "method": {"name": "r²SCAN, with Löwdin's projections of the states", "program": "our DFT code", "known_error": "In our tests on 61 crystals, our DFT code and VASP agreed within 0.05 eV on a centre and 1 point on a share nine times in ten, but another choice of orbitals often changes a share by 10 to 60% of itself, and typically moves a centre by 0.1 eV, or by 0.3 for an early metal's d and 0.7 for a metal's p."}, "notes": ["Our DFT code projects the states on free atoms' orbitals, made orthogonal by Löwdin's method, and our own script averages over energy, so counts and shares are approximate.", "A shell's centre is the mean energy of the middle 80% of its filled states, over all its element's atoms, and its marks are the means around their 10% and 90% points. Its count includes its share of the bonds, so a formally empty shell has one too.", "In our tests against measurement (in arXiv:1505.05245 and arXiv:2007.11150), r²SCAN put the d states of Zn and Cd 1.6 to 3.2 eV too high.", "Energies are from the Fermi level, and states are counted down to −12 eV, or −17 for Y 4d and Zn 3d. A shell may have gaps between its marks, so its centre is a mean and needn't be a level. Weight in a distant band can pull a mark far out, and the centre too.", "Densities of states are of both spins, and are converged to about 5%, except beside narrow peaks and in dips. Those at the Fermi level are averaged over about 0.1 eV, so beside a steep edge they take in its tail.", "The rest of the states lies in shells that aren't named, such as most elements' outer s, or in no orbital, as between the atoms. Most metals' empty p shells aren't projected on, so their neighbours' counts and shares take in part of that weight.", "The d shell of Y is wide enough to take in part of the neighbours' states, so its weight in the filled states and at the Fermi level can be too high."], "caution": "The crystal's structure or ground state is in some doubt; see the notes after the results.", "structure": {"cell": {"a": 9.677}, "sites": [["Y", "24g", 0, 0.1872, 0.3015], ["Ni", "12e", 0.1213, 0, 0.5], ["Zn", "2a", 0, 0, 0]], "relaxed_in": "r²SCAN", "starting_structure": "a calculated one from the Alexandria database"}, "values": {"filled_shells": {"Y 4d": {"electrons_per_atom": 2.1, "centre_eV": -1.46, "lower_mark_eV": -3.2, "upper_mark_eV": -0.2}, "Ni 3d": {"electrons_per_atom": 8.9, "centre_eV": -2.02, "lower_mark_eV": -2.8, "upper_mark_eV": -1.1}, "Zn 3d": {"electrons_per_atom": 10.0, "centre_eV": -6.59, "lower_mark_eV": -6.6, "upper_mark_eV": -6.6}}, "states_at_the_fermi_level_per_eV_per_atom": 1.02, "mean_states_per_eV_per_atom_in_ranges_from_the_fermi_level": {"−1.5 to 0 eV": 0.96, "−0.3 to 0 eV": 1.2, "0 to 0.3 eV": 0.81, "0 to 1.5 eV": 0.97}, "shares_at_the_fermi_level_percent": {"Y 4d": 66, "Ni 3d": 14, "the rest": 20}, "states_at_the_fermi_level_per_eV_per_atom_of_its_element": {"Y 4d": 1.06, "Ni 3d": 0.45, "Zn 3d": 0.005}}, "ground_state": {"method": "r²SCAN", "program": "our DFT code", "energy_above_hull_meV_per_atom": 16, "magnetic_order": "ferromagnetic", "kind_of_order_is_decided_in_this_method": false}, "notes_on_the_results": {"notes": ["Within 1.5 eV of the Fermi level the density of states, per eV and atom and averaged over about 0.1 eV, is highest (1.87) at the lower end of that range. Within 1.5 eV of the Fermi level it is lowest (0.39) at +0.45 eV.", "The remaining notes are on the crystal's structure and ground state.", "The magnetic order is undecided, since the lowest states are too close to rank with confidence. DFT often gives a metal weak moments that the real one lacks, so this one's may not be real."]}, "run_times": {"this_property": ["Our DFT code, r²SCAN single point with density of states, 2 runs (19 atoms, 10×10×10 k-mesh for the density of states, spin-polarised): 90 s (5×5×5 k-mesh) and 2.0 min (8×8×8 k-mesh) on 16 vCPUs (AMD EPYC)."]}}